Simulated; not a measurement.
{"formula": "KMnGeF5", "space_group": "C2/c", "property": "relaxed structure and formation energy", "method": {"name": "r²SCAN+U (U = 1.7 eV on Mn)", "program": "dft", "known_error": "On oxides and halides with a U in our tests, it missed measured formation enthalpies by 0.03 eV per atom and volumes by 1% on average. Its competing phases and elements may have used any of our builds. Put on one zero, their energies agreed within 0.13 meV per atom in nine of ten, but about one magnetic run in fifty ended in another state."}, "notes": ["A learned potential took the relaxation's first steps, and DFT finished it. No distortion of lower symmetry was looked for, except any that an order of spins or orbitals brings, so the crystal may be unstable against one.", "The hull is built from a list of measured and predicted phases of these elements, in the same method. Most of those were relaxed by a learned potential and then loosely by DFT, which in a few left the potential's cell as it was.", "The energies of the metals with a U, and of O₂, F₂ and Cl₂, each have a shift that is fitted to measured formation enthalpies.", "In our tests on fluorides of Cr and Co, the method favoured the metal's higher valence by about 0.2 eV per metal atom, which bears on the energy above the hull.", "A label such as F1 counts that element's sites, in the structure's order.", "The formation energy is relative to bcc K, Mn's fitted energy, diamond Ge and F₂'s fitted energy.", "Our list of phases has no other structure of this formula, so none was compared.", "In our tests on five chlorides and bromides, the gap in r²SCAN with a U was up to 1.5 eV too narrow. We have tested no fluoride, whose gap may be several eV too narrow.", "r²SCAN+U can choose the wrong magnetic order, or give one to a crystal that really has none."], "structure": {"cell": {"a": 7.903, "b": 9.429, "c": 7.989, "beta": 114.92}, "sites": [["K", "4e", 0, 0.069, 0.25], ["Mn", "4c", 0.25, 0.25, 0], ["Ge", "4e", 0, 0.4774, 0.25], ["F", "4e", 0, 0.7822, 0.25], ["F", "8f", 0.0672, 0.3288, 0.126], ["F", "8f", 0.2118, 0.0387, 0.0634]], "relaxed_in": "r²SCAN+U (U = 1.7 eV on Mn)", "before_relaxation": {"source": "a calculated one from the Alexandria database", "space_group": "C2/c", "cell": {"a": 8.011, "b": 9.608, "c": 8.186, "beta": 115.54}, "sites": [["K", "4e", 0, 0.0678, 0.25], ["Mn", "4c", 0.25, 0.25, 0], ["Ge", "4e", 0, 0.4742, 0.25], ["F", "4e", 0, 0.7744, 0.25], ["F", "8f", 0.0676, 0.3256, 0.1231], ["F", "8f", 0.214, 0.0404, 0.0641]]}}, "values": {"formation_energy_eV_per_atom": -2.622, "energy_above_hull_meV_per_atom": 182, "band_gap_eV": 3.84, "gap_is_direct": false, "least_direct_gap_eV": 3.85, "density_g_per_cm3": 3.22, "volume_Å3_per_atom": 16.87, "magnetic_order": "antiferromagnetic", "kind_of_order_is_decided_in_this_method": true, "net_moment_μB_per_formula_unit": 0.0, "dimensions_of_bonding": 3, "is_polar": false, "nearest_neighbours_Å": {"Ge–F": 1.92, "Mn–F": 2.11, "K–F": 2.56}, "neighbours": {"K": "7 F at 2.56 to 2.78 Å", "Mn": "6 F (2 at 2.11, 2 at 2.16 and 2 at 2.21 Å) [MnF₆ octahedron, angles 85 to 95°]", "Ge": "4 F (2 at 1.92 and 2 at 2.21 Å, the nearest two 86° apart) [GeF₄, with angles of 86, 96, 106 and 150°]", "F1": "2 Mn at 2.16 Å (164° apart) and 1 K at 2.70 Å", "F2": "1 Ge at 1.92 Å, 1 Mn at 2.21 Å (Ge–F–Mn 149°) and 1 K at 2.78 Å", "F3": "1 Mn at 2.11 Å, 1 Ge at 2.21 Å (Mn–F–Ge 101°) and 2 K at 2.56 and 2.68 Å"}, "shortest_distances_of_other_pairs_Å": {"Mn–Ge": 3.34, "K–Mn": 3.69, "K–Ge": 3.85}, "lowest_mixture_of_other_formulas": [{"formula": "K2GeF6", "space_group": "P-3m1", "share_of_atoms": 0.562, "formation_energy_eV_per_atom": -3.015, "structure_is_from": "the Materials Project"}, {"formula": "MnF2", "space_group": "P4_2/mnm", "share_of_atoms": 0.375, "formation_energy_eV_per_atom": -2.953, "structure_is_from": "the Materials Project"}, {"formula": "Ge", "share_of_atoms": 0.062}], "energy_above_that_mixture_meV_per_atom": 182}, "notes_on_the_results": {"notes": ["Through its 6 F, Mn shares corners with 2 Mn (Mn–F–Mn 164°) and 4 Ge. Through its 4 F, Ge shares corners with 4 Mn. That count leaves out K.", "The relaxed crystal is itself among the listed phases, one from Alexandria.", "Occupations of the d shells' natural orbitals, out of 1 for each spin, with U = 1.7 eV on Mn: Mn, majority 1.00 × 3, 0.99 × 2 and minority 0.08, 0.06, 0.02 × 3.", "The band gap is indirect, from the zone-boundary point k = (0.5, 0.5, 0) to Γ. The least direct gap lies at the zone-boundary point k = (0.5, 0.5, 0). Here k is in the reciprocal axes of the conventional cell."]}, "run_times": {"relaxation_and_ground_state": ["The learned potential PET-OMat, first guess at the structure, which DFT may not use (16 atoms): 11 s on 4 vCPUs (AMD EPYC).", "r²SCAN+U single point, 6 runs (16 atoms, spin-polarised): from 15 s (30 k-points, light settings) to 19 s (48 k-points, light settings) on 4 vCPUs (Intel Xeon), summing to 1.7 min.", "r²SCAN+U single point, 8 runs (spin-polarised): from 13 s (32 atoms, 16 k-points, light settings) to 22 s (16 atoms, 144 k-points) on 16 vCPUs (Intel Xeon), summing to 2.2 min.", "r²SCAN+U relaxation (16 atoms, 36 k-points, spin-polarised, 7 steps): 21 s on 16 vCPUs (Intel Xeon).", "r²SCAN+U single point with band energies, 3 runs (16 atoms, 144 k-points, spin-polarised): from 30 s (bands at 78 k-points) to 55 s (bands at 60 k-points) on 16 vCPUs (Intel Xeon), summing to 2.2 min.", "Together these used 85 vCPU-minutes."]}}